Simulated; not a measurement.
{"formula": "CuTaO3", "space_group": "R-3", "property": "band gap", "method": {"name": "HSE06, without phonons or spin–orbit coupling, but for the values that name the coupling", "program": "dft", "known_error": "In our tests on 25 oxides of early transition metals to which it gave 2 to 4 eV, HSE06 missed the measured gap, mostly an edge of absorption, by 0.4 eV on average, and was usually too wide."}, "notes": ["HSE06's band edges were sought on its k-mesh, at points where the ground state's bands lie at or near their edges, and where its own levels pointed to a narrower gap. So a place that symmetry doesn't fix is usually taken from those bands, and is only rough.", "The change that spin–orbit coupling makes to the gap is from HSE06 made self-consistent with it.", "Coordinates of k are in the reciprocal axes of the conventional cell.", "The remaining notes are on the crystal's structure and ground state.", "r²SCAN binds monovalent Cu in oxides too weakly against divalent Cu and the metal, by about 0.1 eV for each Cu atom in our test against measurement. So it makes Cu₂O unstable against CuO and Cu, though the real one is stable."], "caution": "The crystal's structure or ground state is in some doubt; see the notes after the results.", "values": {"band_gap_eV": 2.98, "gap_type": "direct", "valence_top_at": "near k = (0.09, 0.4, 0.4)", "conduction_bottom_at": "near k = (0.09, 0.4, 0.4)", "least_direct_gap_eV": 2.98, "band_gap_with_spin_orbit_eV": 2.94, "least_direct_gap_with_spin_orbit_eV": 2.94}, "measured": ["Measured on CuTaO3 (R-3c): band gap 2.23 eV (powder, diffuse reflectance)."], "structure": {"cell": {"a": 5.281, "c": 14.358}, "sites": [["Cu", "6c", 0, 0, 0.12], ["Ta", "6c", 0, 0, 0.3475], ["O", "18f", 0.012, 0.3749, 0.9242]], "relaxed_in": "r²SCAN", "starting_structure": "a calculated one from the Open Quantum Materials Database"}, "ground_state": {"method": "r²SCAN", "program": "dft", "energy_above_hull_meV_per_atom": 146, "band_gap_eV": 1.67, "band_gap_with_spin_orbit_eV": 1.63, "magnetic_order": "none"}, "notes_on_the_results": {"notes": ["The valence bands are as high at a point near k = (0.16, 0.36, 0.61), to within 0.01 eV.", "The remaining notes are on the crystal's structure and ground state.", "Another structure of this formula, one from the Materials Project in space group C2/m, lies 104 meV per atom below the crystal."]}, "run_times": {"this_property": ["HSE06 single point with band energies, 2 runs (10 atoms): 11 s (50 k-points, bands at 3 k-points) and 22 s (98 k-points, bands at 8 k-points) on 16 vCPUs (AMD EPYC).", "HSE06+SOC single point with band energies (10 atoms, 50 k-points, bands at 3 k-points): 81 s on 16 vCPUs (AMD EPYC).", "Together these used 30 vCPU-minutes."]}}